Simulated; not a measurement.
{"formula": "TaMnRuSn", "space_group": "F-43m", "property": "Mössbauer parameters", "of": {"nucleus": "99Ru"}, "method": {"name": "r²SCAN", "program": "dft", "known_error": "In our tests its isomer shifts missed 11 measured ones by 0.06 mm/s on average, of a range of 1.9."}, "notes": ["The parameters are for atoms at rest. Velocities are for the γ ray of 89.4 keV.", "The isomer shift is against Ru metal, from the density at the nucleus by a straight line that is fitted to the measured shifts of 11 sites. Four of those are complex ions, which we calculated in salts of our own choice.", "The values leave out spin–orbit coupling.", "The remaining notes are on the crystal's structure and ground state.", "In an intermetallic compound, boride, carbide or silicide of a transition metal, the gap in r²SCAN can be too wide as well as too narrow."], "values": {"sites": {"Ru": {"isomer_shift_mm_per_s": -0.36, "quadrupole_coupling_mm_per_s": 0}}}, "structure": {"cell": {"a": 6.237}, "sites": [["Ta", "4a", 0, 0, 0], ["Mn", "4c", 0.25, 0.25, 0.25], ["Ru", "4d", 0.75, 0.75, 0.75], ["Sn", "4b", 0.5, 0.5, 0.5]], "relaxed_in": "r²SCAN", "starting_structure": "a calculated one from the Open Quantum Materials Database"}, "ground_state": {"method": "r²SCAN", "program": "dft", "energy_above_hull_meV_per_atom": 93, "magnetic_order": "none"}, "notes_on_the_results": {"notes": ["By Löwdin's projections, Ru's d orbitals hold 7.54 electrons. These counts move charge from anions to cations, so they compare only between sites with like neighbours, and to about 0.03 electron."]}, "run_times": {"this_property": ["r²SCAN single point with electric field gradients (4 atoms, 9×9×9 k-mesh): 6 s on 4 vCPUs (AMD EPYC).", "r²SCAN single point (4 atoms, 9×9×9 k-mesh): 6 s on 4 vCPUs (AMD EPYC).", "Together these used 48 vCPU-seconds."]}}